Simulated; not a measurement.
{"formula": "LaZrNi2P2", "space_group": "P-3m1", "property": "electric field gradients and quadrupole couplings", "method": {"name": "r²SCAN", "program": "our DFT code", "known_error": "In our tests on 74 crystals, 83 quadrupole couplings of various elements lay typically 10% from the measured ones, and within 25% four times in five, though small ones can be far off."}, "notes": ["The gradients are for atoms at rest. Vzz is the tensor's principal value of largest size. A coupling is the size of eQVzz/h, for the isotope's tabulated quadrupole moment Q (Stone, IAEA, INDC(NDS)-0833, 2021).", "The gradient at Ni is less sure than the known error says. In our repeats of gradients over 0.3 × 10²¹ V/m² that passed our other checks, our DFT code's and VASP's sizes differed by over a quarter at 17 of 48 sites of Ni and 12 of 44 of Ir, against 4% of all others."], "caution": "Some of these results are doubtful; see the notes after them.", "values": {"sites": {"La": {"Vzz_1e21_V_per_m2": -4.59, "asymmetry": 0.0, "Vzz_axis": "along c", "isotope": "139La", "quadrupole_coupling_size_MHz": 22.8, "highest_NQR_line_MHz": 4.9}, "Zr": {"Vzz_1e21_V_per_m2": -0.52, "asymmetry": 0.0, "isotope": "91Zr", "quadrupole_coupling_size_MHz": 2.21, "highest_NQR_line_MHz": 0.664}, "Ni": {"Vzz_1e21_V_per_m2": 2.99, "asymmetry": 0.0, "isotope": "61Ni", "quadrupole_coupling_size_MHz": 11.7, "highest_NQR_line_MHz": 5.86}, "P": {"Vzz_1e21_V_per_m2": -0.24, "asymmetry": 0.0}}}, "structure": {"cell": {"a": 3.848, "c": 7.895}, "sites": [["La", "1a", 0, 0, 0], ["Zr", "1b", 0, 0, 0.5], ["Ni", "2d", "1/3", "2/3", 0.284], ["P", "2d", "1/3", "2/3", 0.726]], "relaxed_in": "r²SCAN", "starting_structure": "a calculated one from the Alexandria database"}, "ground_state": {"method": "r²SCAN", "program": "our DFT code", "energy_above_hull_meV_per_atom": 29, "magnetic_order": "none"}, "notes_on_the_results": {"notes": ["At Zr, Ni and P, a coarser mesh of k-points may change the gradient by up to a quarter, or by 0.04 × 10²¹ V/m² where it is small."]}, "run_times": {"this_property": ["Our DFT code, r²SCAN single point with electric field gradients (6 atoms, 4,608 k-points): 16 s on 16 vCPUs (AMD EPYC).", "Our DFT code, r²SCAN single point with electric field gradients (6 atoms, 2,312 k-points): 26 s on 4 vCPUs (AMD EPYC).", "Together these used 6.0 vCPU-minutes."]}}